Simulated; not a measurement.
{"reaction": "Y(iPr)3 → Y(iPr)2 + iPr", "what": "Loss of iPr from triisopropylyttrium as a radical, in the gas", "ligands": {"iPr": "isopropyl"}, "about": "Each species is calculated as one uncharged molecule in vacuum, in its lowest form found, whatever its form in a real solid, liquid or vapour. Molecules are chosen to fill series, and some have never been made.", "series": ["Loss of iPr from M(iPr)3 as a radical, in the gas", "Loss of X from YX3 as a radical, in the gas", "Loss of iPr from Y(iPr)Z2 as a radical, in the gas"], "method": {"program": "The DFT code, in Gaussian basis sets, with all electrons and scalar relativity (X2C).", "structures": "Shapes, conformers and spins were searched with the learned potential OrbMol-v2. The lowest few of each spin were then relaxed in PBE0-D3(BJ), which also gave the harmonic vibrations. That used x2c-TZVPPall on C and H, and the energies' basis on other atoms.", "energies": "Single points on those structures, each with a search for lower electronic states, in x2c-TZVPPall (quadruple zeta from K on) with added diffuse functions, and with no counterpoise correction. Open shells are unrestricted, and so is a singlet where that lowers it. Each species has the spin that is lowest in ωB97M-V, which is the main method. ωB97M(2) is a double hybrid. Its second-order term can fail badly for a partly filled d shell, above all in the first row.", "CCSD(T)": "On restricted Hartree–Fock orbitals, in x2c-TZVPPall, plus MP2's change on going to x2c-QZVPPall with added diffuse functions. Hf to Hg instead have cc-pwCVTZ-PP and cc-pwCVQZ-PP, with core potentials. The valence is correlated, with any shells just under it, and the rest is frozen. It isn't extrapolated to a complete basis.", "thermal_terms": "An ideal gas at 1 bar, of rigid rotors with PBE0-D3(BJ)'s unscaled harmonic vibrations. The entropy of modes under about 100 cm⁻¹ is damped by Grimme's formula. Only one conformer counts, so entropies and free energies of floppy molecules are rough. All the methods share these terms, and the spin–orbit shift.", "charges_and_bond_orders": "Intrinsic charges and spin populations come from the DFT code's own form of intrinsic atomic orbitals, and bond orders are Wiberg–Mayer indices in similar orbitals.", "spin_orbit_coupling": "Its shift is that of self-consistent two-component PBE0, in a triple-zeta basis with spin–orbit core potentials on heavy atoms. A light degenerate radical has its first-order lowering instead, and a free F, Cl or Br atom has its hydride's shift plus that lowering (an atom's from the DFT code's built-in PBE atom)."}, "check_against_measurements": "This reaction counts as unchecked, as the check had too few cases like it. On 30 measured transition metals' bond enthalpies (nearly all to F, Cl or methyl, and none of them to Zr or Hf), ωB97M-V is off by a mean of 18 kJ/mol (4.8%), and passes the marks that were set beforehand.", "check_of_the_search": "Of 139 random reactions that were searched again, with 2.5 times the effort and other random starts, 0 of 263 species and 2 of 32 saddles came out over 4 kJ/mol lower. The largest fall in a barrier was 41 kJ/mol (13%). The reaction enthalpies moved by a mean of 0.1 kJ/mol (0.04%). That leaves out 1 whose repeat hadn't ended.", "products_less_reactants": {"enthalpy_at_298_K_kJ_per_mol": {"ωB97M-V": 256.3, "PBE0-D3(BJ)": 235.6, "r²SCAN-D4": 224.9, "ωB97M(2)": 246.9, "CCSD(T)": 254.1}, "agreement": "The 5 values agree on its sign. They span 31 kJ/mol, or 12% of ωB97M-V's.", "its_parts_kJ_per_mol": {"ωB97M-V electronic energy": 262.4, "spin–orbit shift": 0.0, "PBE0-D3(BJ) zero-point energy": -6.9, "heating to 298 K": 0.8}, "PBE0-D3(BJ)_entropy_at_298_K_J_per_mol_K": 180, "ωB97M-V_Gibbs_energy_at_1_bar_kJ_per_mol": {"298 K": 203, "500 K": 164, "700 K": 126}, "D3(BJ)_dispersion's_part_of_PBE0's_value_kJ_per_mol": 17.1}, "the_broken_bond_in_PBE0-D3(BJ)": {"ligand": "iPr", "distances_Å": {"Y–C": 2.332}, "bond_order": 0.7, "relaxed_force_constant_N_per_m": 143, "ligand's_intrinsic_charge_e": -0.4, "ligand's_Bader_charge_e": -0.65, "electronic_energy_to_part_the_unrelaxed_fragments_kJ_per_mol": 283, "their_relaxation_afterwards_kJ_per_mol": {"the rest": -7, "the ligand": -35}}, "ceilings_on_the_rate": {"method": "A rough ceiling, as no path was searched: the equilibrium constant, times the rate at which the two products would rejoin if every collision of hard spheres 5 Å across did so, and at most kT/h. A barrier to rejoining, a change of spin or the need to line up makes the real rate lower, perhaps by powers of ten. It's the forward rate alone, in the high-pressure limit, so a small molecule at a reactor's pressure can be far slower, and a surface far faster. The rates aren't checked against measurements, and an error of 10 kJ/mol changes one 8-fold at 300 °C. The methods share their entropies, whose error can be tenfold too, and isn't in the spread.", "200 °C": {"log10_of_the_rate_per_s": {"ωB97M-V": -8.9, "PBE0-D3(BJ)": -6.6, "r²SCAN-D4": -5.4, "ωB97M(2)": -7.8, "CCSD(T)": -8.6}, "spread_across_methods_in_powers_of_ten": 3.5, "in_ωB97M-V": {"set_by": "the products' parting", "ΔH_kJ_per_mol": 254, "log10_of_the_prefactor_of_exp(−ΔH/RT)_per_s": 19.2}}, "300 °C": {"log10_of_the_rate_per_s": {"ωB97M-V": -3.9, "PBE0-D3(BJ)": -2.0, "r²SCAN-D4": -1.1, "ωB97M(2)": -3.1, "CCSD(T)": -3.7}, "spread_across_methods_in_powers_of_ten": 2.9, "in_ωB97M-V": {"set_by": "the products' parting", "ΔH_kJ_per_mol": 253, "log10_of_the_prefactor_of_exp(−ΔH/RT)_per_s": 19.2}}, "400 °C": {"log10_of_the_rate_per_s": {"ωB97M-V": -0.4, "PBE0-D3(BJ)": 1.2, "r²SCAN-D4": 2.0, "ωB97M(2)": 0.3, "CCSD(T)": -0.3}, "spread_across_methods_in_powers_of_ten": 2.4, "in_ωB97M-V": {"set_by": "the products' parting", "ΔH_kJ_per_mol": 252, "log10_of_the_prefactor_of_exp(−ΔH/RT)_per_s": 19.1}}}, "species": [{"species": "Y(iPr)3", "name": "triisopropylyttrium", "formula": "C9H21Y", "spin": "singlet", "starts_relaxed": {"by the learned potential": 32, "by DFT, until clearly higher": 2}, "in_PBE0-D3(BJ)": {"bonds_to_the_centre": [{"ligand": "iPr", "count": 3, "distances_Å": {"Y–C": 2.33}, "bond_order": 0.7, "relaxed_force_constant_N_per_m": 149, "ligand's_intrinsic_charge_e": -0.38}], "angles_degrees": {"C–Y–C": [117, 118, 120]}, "centre's_charge_e": {"intrinsic": 1.17, "Bader": 1.92}, "dipole_moment_D": 1.41, "highest_filled_level_eV": -5.41, "orbital_gap_eV": 4.45, "zero_point_energy_kJ_per_mol": 712.9, "entropy_at_298_K_J_per_mol_K": 544, "strongest_harmonic_infrared_bands_[cm⁻¹,km/mol]": [[481, 132], [2698, 270], [2953, 111], [2981, 419], [2998, 136]], "atoms_Å": "Y 0.000 0.000 0.000; C -1.946 -0.983 2.162; C -0.728 -1.615 1.514; C 0.536 -1.337 2.301; H -2.051 -1.221 3.232; H -1.927 0.119 2.111; H -2.870 -1.290 1.666; H -0.851 -2.686 1.361; H 0.961 -0.303 2.142; H 0.412 -1.344 3.393; H 1.347 -2.025 2.051; C 1.912 -1.999 -1.423; C 1.145 -0.771 -1.880; C -0.220 -1.150 -2.434; H 2.929 -1.748 -1.109; H 1.994 -2.782 -2.194; H 1.428 -2.495 -0.566; H 1.704 -0.197 -2.619; H -0.217 -2.020 -3.104; H -0.699 -0.324 -2.969; H -0.944 -1.477 -1.643; C -0.187 2.562 0.923; C -1.111 2.040 -0.157; C -0.701 2.537 -1.531; H 0.154 3.596 0.779; H 0.798 2.014 0.990; H -0.620 2.487 1.924; H -2.148 2.278 0.078; H 0.253 2.093 -1.871; H -0.544 3.625 -1.581; H -1.443 2.278 -2.290"}}, {"species": "Y(iPr)2", "name": "diisopropylyttrium", "formula": "C6H14Y", "spin": "doublet", "⟨S²⟩_in_ωB97M-V": 0.751, "starts_relaxed": {"by the learned potential": 32, "by DFT, until clearly higher": 3}, "in_PBE0-D3(BJ)": {"bonds_to_the_centre": [{"ligand": "iPr", "count": 2, "distances_Å": {"Y–C": 2.297}, "bond_order": 0.75, "relaxed_force_constant_N_per_m": 161, "ligand's_intrinsic_charge_e": -0.35}], "angles_degrees": {"C–Y–C": [116]}, "centre's_charge_e": {"intrinsic": 0.7, "Bader": 1.31}, "centre's_intrinsic_spin_population": 0.95, "dipole_moment_D": 0.19, "highest_filled_level_eV": -3.7, "orbital_gap_eV": 2.24, "zero_point_energy_kJ_per_mol": 474.9, "entropy_at_298_K_J_per_mol_K": 437, "strongest_harmonic_infrared_bands_[cm⁻¹,km/mol]": [[487, 71], [1524, 42], [2742, 109], [2852, 107], [2991, 395]], "atoms_Å": "Y 0.000 0.000 0.000; C 1.862 1.953 -0.561; C 2.098 0.479 -0.803; C 2.864 -0.140 0.350; H 1.117 2.148 0.257; H 2.744 2.502 -0.202; H 1.470 2.468 -1.442; H 2.558 0.284 -1.768; H 2.246 -0.250 1.270; H 3.723 0.461 0.680; H 3.220 -1.144 0.114; C -1.706 -2.086 0.577; C -0.245 -2.068 0.967; C 0.593 -2.826 -0.045; H -2.080 -3.071 0.265; H -1.926 -1.455 -0.325; H -2.358 -1.705 1.367; H -0.082 -2.406 1.987; H 1.609 -3.000 0.311; H 0.159 -3.793 -0.337; H 0.702 -2.281 -1.010"}}, {"species": "iPr", "name": "isopropyl radical", "formula": "C3H7", "smiles": "C[CH]C", "spin": "doublet", "⟨S²⟩_in_ωB97M-V": 0.754}], "run_times": ["search over shapes, conformers and spins, with the learned potential OrbMol-v2, 3 runs (10 to 31 atoms): 12 to 345 s each on 4 vCPUs (AMD EPYC, Intel Xeon).", "PBE0-D3(BJ) relaxations and vibrations, in the DFT code (31 atoms): 333 s on 16 vCPUs (AMD EPYC).", "single points in four functionals, with PBE0's charges and bond orders, in the DFT code (31 atoms): 214 s on 16 vCPUs (AMD EPYC).", "PBE0-D3(BJ) relaxations and vibrations, in the DFT code (21 atoms): 630 s on 8 vCPUs (AMD EPYC).", "single points in four functionals, with PBE0's charges and bond orders, in the DFT code (21 atoms): 680 s on 8 vCPUs (Intel Xeon).", "PBE0-D3(BJ) relaxations and vibrations, in the DFT code (10 atoms): 15 s on 4 vCPUs (AMD EPYC).", "single points in four functionals, with PBE0's charges and bond orders, in the DFT code (10 atoms): 28 s on 4 vCPUs (AMD EPYC).", "PBE0 single points without and with spin–orbit coupling, in the DFT code, 2 runs (21 to 31 atoms): 35 to 167 s each on 8 vCPUs (AMD EPYC).", "CCSD(T) in a triple-zeta basis, and MP2 in a quadruple-zeta one, in the DFT code (31 atoms): 57 s on one H200.", "CCSD(T) in a triple-zeta basis, and MP2 in a quadruple-zeta one, in the DFT code (21 atoms): 1,970 s on 32 vCPUs (AMD EPYC).", "PBE0 single points without and with spin–orbit coupling, in the DFT code (10 atoms): 13 s on 4 vCPUs (AMD EPYC).", "CCSD(T) in a triple-zeta basis, and MP2 in a quadruple-zeta one, in the DFT code (10 atoms): 24 s on 8 vCPUs (AMD EPYC).", "PBE0-D3(BJ) single points of the two unrelaxed fragments, in the DFT code (21 atoms): 20 s on 8 vCPUs (AMD EPYC)."]}